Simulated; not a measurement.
{"property": "XPS core-level shifts at a defect", "host": "hexagonal La₂O₃", "formula": "La2O3", "space_group": "P-3m1", "defect": "Si on a site of La next to an interstitial H", "symbol": "Si_La–H_i(+2)", "charge": 2, "series": ["Core-level shifts of Si in hexagonal La₂O₃", "Core-level shifts of the host's atoms around a guest on a site of La next to an interstitial H in hexagonal La₂O₃"], "method": "Every value is calculated by DFT, and not measured, in the plane-wave PAW program VASP 6.6.1. The cell has 120 sites, on a lattice from r²SCAN in our DFT code, with one mean-value k-point, a cutoff of 410 eV and the PAW files H, La, O and Si_GW. The start is the lowest state of this charge in an earlier search of many sites, shapes and spins, in r²SCAN and HSE06. Its relaxation is in the meta-GGA r²SCAN, as a closed shell. That state's bonds, charges and core levels are used to choose at most three atoms, within 5.5 Å of the defect. On that structure, r²SCAN, the screened hybrid HSE06 and the GGA PBEsol give each one's binding energy as the difference of two total energies (ΔSCF), without and with a whole core hole. Its electron leaves the cell, the valence electrons relax, and the atoms and the other core electrons are held. The hole has no spin, and there is no spin–orbit coupling. Such an energy holds a constant of the PAW file, so only its shift is given, from a reference in the same supercell. Our own code aligns each cell with the perfect one by its far atoms' core levels, and takes out the potential of a charged defect's images, as Kumagai and Oba's point charges (Phys. Rev. B 89, 195205) in the crystal's calculated static permittivity. Bader charges are from critic2, with the smooth valence density summed in the whole density's basins, so they can differ from all-electron ones. The warm-ups start from neutral atoms' density, which in a charged cell draws a harmless warning from VASP's mixer (BRMIX).", "definitions": "A positive shift is to a higher binding energy. It's that between two peaks of one sample, with one Fermi level, in the limit of few defects. A defect that moves the Fermi level also moves all the peaks together, which isn't counted. A charged defect's own potential is counted, with no screening by free carriers or by a nearby defect of the other sign. The initial-state part is from the Kohn–Sham core level in the ground state, and the screening part is the rest, which is negative where the electrons screen the hole better than at the reference. The final state is the one that an SCF with a closed shell reached, and there are no satellites, widths or intensities. Few atoms lie beside a dilute defect, so a shift doesn't show that its peak could be seen. A small v is a vacancy.", "lab_check": "This method missed its lab check, whose mark was a mean miss of 25%. On 36 shifts of a host's atom with one or two known bonds changed, r²SCAN's mean miss was 0.63 eV, or 56% of the measured shifts' mean size (59% in HSE06 and 52% in PBEsol). Of the 34 that were measured at 0.3 eV or more, it gave 33 the right sign and 1 almost no shift, but it gave the smaller shift of Si–H in silicon the wrong sign. All are lines of O, C, Si, Ge or As, so no metal's line was checked, and none was measured at a lone defect in a bulk crystal. They are of the same bond at a surface, at an interface or in a film, where its strain, screening and charge differ. Our shift was too large in 13 of the 14 where our defect was charged (mostly O–H), and too small in 15 of the 22 where it was neutral. On 6 shifts between two forms of a guest, mostly in heavily doped or implanted samples, r²SCAN's mean miss was 2.55 eV (89%), with every sign right. Most of that miss is from two shifts in SiO₂ between forms of opposite charge, which it made about 2.5 times too large.", "known_error": "In our tests in r²SCAN, a cell about twice as large moved 35 shifts at 16 charged defects by a mean 0.02 eV (1.5% of their mean size) and at most 0.08, and 12 shifts at 6 neutral ones by a mean 0.04 eV (6%) and at most 0.15, at a deep defect in silicon. A cutoff of 600 eV with harder PAW files for the light elements moved 20 shifts by a mean 0.01 eV (0.7%). Like atoms' core levels in the perfect cells differ by up to 0.04 eV, and mostly by under 0.01, so a shift of under 0.1 eV means little. Searching 61 defects again, with three times the random moves, found a lower state at 7 of their 183 stable charges (4%).", "notes": ["H has no core level.", "In our tests on a few gas molecules, the frozen core of this PAW file for Si made Si 2p shifts about 10% larger than all-electron ΔSCF's in PySCF with bonds to F or Cl, and about 20% with bonds to O."], "lines": [{"line": "Si 2p", "atom": "Si1", "which": "the defect's own Si", "neighbours_in_r²SCAN": "4 O at 1.65 to 1.67 Å", "Bader_charge_in_r²SCAN_e": 3.15, "against": "the line of Si_La(+1) in the same crystal", "shift_eV": {"r²SCAN": 0.11, "HSE06": 0.11, "PBEsol": 0.11}, "agreement_between_methods": "The three methods agree on the sign. They span 0.00 eV, or 0% of their mean size.", "parts_in_r²SCAN_eV": {"initial_state": 0.1, "screening": 0.01}, "alignment_and_images_included_in_r²SCAN_eV": 0.14, "reference_sites_in_r²SCAN": [{"neighbours": "4 O at 1.65 to 1.68 Å", "Bader_charge_e": 3.15}], "shift_in_r²SCAN_in_a_cell_of_240_sites_eV": 0.08}, {"line": "O 1s", "atom": "O3", "which": "an O that is bonded to H, and is on or near a site of its own, 1.0 Å from the nearest part of the defect", "neighbours_in_r²SCAN": "1 H at 0.98 Å and 5 La at 2.61 to 2.82 Å", "Bader_charge_in_r²SCAN_e": -1.41, "against": "the line of O on the same kind of site in the perfect crystal", "shift_eV": {"r²SCAN": 2.7, "HSE06": 2.74, "PBEsol": 2.45}, "shift_from_the_mean_line_of_all_its_sites_eV": {"r²SCAN": 2.44, "HSE06": 2.48, "PBEsol": 2.2}, "agreement_between_methods": "The three methods agree on the sign. They span 0.29 eV, or 11% of their mean size.", "parts_in_r²SCAN_eV": {"initial_state": 1.61, "screening": 1.09}, "alignment_and_images_included_in_r²SCAN_eV": 0.1, "reference_sites_in_r²SCAN": [{"is_this_atom's": true, "share": 0.33, "neighbours": "6 La at 2.73 Å", "Bader_charge_e": -1.44, "shift_from_the_mean_eV": -0.26}, {"share": 0.67, "neighbours": "4 La at 2.37 to 2.45 Å", "Bader_charge_e": -1.36, "shift_from_the_mean_eV": 0.13}], "shift_in_r²SCAN_in_a_cell_of_240_sites_eV": 2.73}, {"line": "O 1s", "atom": "O17", "which": "of the O at and around the defect, the one with the largest negative initial-state shift, which is on or near a site of its own, 3.7 Å from the nearest part of the defect", "neighbours_in_r²SCAN": "5 La at 2.40 to 2.79 Å", "Bader_charge_in_r²SCAN_e": -1.4, "against": "the line of O on the same kind of site in the perfect crystal", "shift_eV": {"r²SCAN": -0.08, "HSE06": -0.1, "PBEsol": -0.07}, "shift_from_the_mean_line_of_all_its_sites_eV": {"r²SCAN": -0.34, "HSE06": -0.36, "PBEsol": -0.33}, "agreement_between_methods": "The three methods agree that it's within 0.1 eV of zero. They span 0.03 eV.", "parts_in_r²SCAN_eV": {"initial_state": -0.17, "screening": 0.09}, "alignment_and_images_included_in_r²SCAN_eV": 0.1, "reference_sites_in_r²SCAN": [{"is_this_atom's": true, "share": 0.33, "neighbours": "6 La at 2.73 Å", "Bader_charge_e": -1.44, "shift_from_the_mean_eV": -0.26}, {"share": 0.67, "neighbours": "4 La at 2.37 to 2.45 Å", "Bader_charge_e": -1.36, "shift_from_the_mean_eV": 0.13}], "shift_in_r²SCAN_in_a_cell_of_240_sites_eV": -0.07}], "structure_in_r²SCAN": {"shape": "One Si lies 0.90 Å from a 7-fold site of La, with 4 O at 1.65 to 1.67 Å. One H lies between the sites, with 1 O at 0.98 Å. Those two atoms are 2.49 Å apart.", "largest_force_eV_per_Å": 0.02, "triplet_above_the_closed_shell_at_this_structure_and_k_point_eV": 4.29, "nearest_and_most_shifted_atoms": {"columns": "atom, x, y and z (Å from the defect's middle), Bader charge (e), and initial-state shift (eV; La 3d, O 1s and Si 2p) from its own site in the perfect crystal, or for one of the defect's own atoms from its reference", "rows": ["Si1 -0.728 0.465 -0.899 +3.15 +0.10", "H2 0.728 -0.465 0.899 +0.62 –", "O3 1.376 -0.746 1.575 -1.41 +1.61", "O4 -2.134 1.264 -0.584 -1.56 +0.76", "O5 -0.662 -1.123 -0.459 -1.56 +0.80", "O6 0.678 1.256 -0.541 -1.56 +0.78", "O7 -0.718 0.424 -2.570 -1.53 +0.95", "La8 1.253 -2.990 -0.031 +2.11 +0.41", "La9 3.239 0.454 -0.013 +2.11 +0.39", "La10 -0.805 -1.823 3.001 +2.11 +0.23", "La11 1.202 1.641 3.010 +2.12 +0.24", "O12 -0.722 0.443 3.632 -1.36 +0.17", "O13 3.199 -1.818 -0.696 -1.36 +0.21", "La14 -2.742 1.582 -3.275 +2.10 +0.27", "La15 1.289 1.603 -3.285 +2.10 +0.30", "La16 -0.723 -1.872 -3.333 +2.10 +0.34", "O17 -3.003 -0.878 1.639 -1.40 -0.17", "La18 -2.611 3.791 0.022 +2.12 +0.40"]}, "references": {"Si_La(+1)": "One Si lies 0.91 Å from a 7-fold site of La, with 4 O at 1.65 to 1.68 Å."}, "primitive_cell_Å": ["3.9352 0.0000 0.0000", "-1.9676 3.4080 0.0000", "0.0000 0.0000 6.1270"], "supercell_matrix": [[2, 4, 0], [2, -2, 0], [-1, -2, -2]], "nearest_image_Å": 13.6}, "run_times": ["r²SCAN relaxation in VASP, with core levels and a triplet's single point, 2 runs (120 to 121 atoms): 2,745 to 3,157 s each on 16 vCPUs (AMD EPYC, Intel Xeon).", "r²SCAN relaxation of the perfect cell in VASP, with core levels (120 atoms): 1,021 s on 16 vCPUs (AMD EPYC).", "r²SCAN single point in VASP, and its Bader charges in critic2, 3 runs (120 to 121 atoms): 353 to 1,798 s each on 16 vCPUs (AMD EPYC).", "r²SCAN single points without a core hole and with each, in VASP, from a semilocal warm-up, 3 runs (120 to 121 atoms): 1,873 to 2,826 s each on 16 vCPUs (AMD EPYC).", "HSE06 single point without a core hole, in VASP, from a semilocal warm-up, 3 runs (120 to 121 atoms): 1,589 to 1,728 s each on 16 vCPUs (AMD EPYC, Intel Xeon).", "HSE06 single point with a core hole, in VASP, from a semilocal warm-up, 6 runs (120 to 121 atoms): 1,027 to 2,404 s each on 16 vCPUs (AMD EPYC, Intel Xeon).", "PBEsol single points without a core hole and with each, in VASP, from a semilocal warm-up, 3 runs (120 to 121 atoms): 431 to 1,007 s each on 16 vCPUs (AMD EPYC).", "PBEsol single point without a core hole, in VASP, from a semilocal warm-up (120 atoms): 292 s on 16 vCPUs (AMD EPYC).", "r²SCAN relaxation in VASP, with core levels and a triplet's single point, 2 runs (240 to 241 atoms): 13,248 to 14,276 s each on 32 vCPUs (AMD EPYC).", "r²SCAN relaxation of the perfect cell in VASP, with core levels (240 atoms): 33,244 s on 32 vCPUs (AMD EPYC).", "r²SCAN single points without a core hole and with each, in VASP, from a semilocal warm-up, 3 runs (240 to 241 atoms): 3,228 to 5,930 s each on 32 vCPUs (AMD EPYC, Intel Xeon)."]}